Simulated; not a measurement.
{"formula": "Y4Ni11In20", "space_group": "C2/m", "property": "relaxed structure and formation energy", "method": {"name": "r²SCAN", "program": "dft", "known_error": "On alloys and other crystals with few anions or none in our tests, it missed measured formation enthalpies by 0.05 eV per atom and volumes by 1.5% on average. Its competing phases and elements may have used any of our builds. Put on one zero, their energies agreed within 0.13 meV per atom in nine of ten, but about one magnetic run in fifty ended in another state."}, "notes": ["A learned potential took the relaxation's first steps, and DFT finished it. No distortion of lower symmetry was looked for, except any that an order of spins or orbitals brings, so the crystal may be unstable against one.", "The hull is built from a list of measured and predicted phases of these elements, in the same method. Most of those were relaxed by a learned potential and then loosely by DFT, which in a few left the potential's cell as it was.", "In our tests the cohesive energies of 22 transition metals missed by 0.4 eV per atom on average, and a compound carries its elements' errors in proportion.", "The states at the Fermi level are averaged over about 0.1 eV.", "A label such as Y1 counts that element's sites, in the structure's order.", "The formation energy is relative to hcp Y (ferromagnetic in r²SCAN, unlike the real metal; the moments lower that metal by about 40 meV per Y atom), ferromagnetic fcc Ni and tetragonal In.", "Our list of phases has no other structure of this formula, so none was compared."], "structure": {"cell": {"a": 22.503, "b": 4.311, "c": 16.522, "beta": 124.69}, "sites": [["Y", "4i", 0.2718, 0, 0.6753], ["Y", "4i", 0.3818, 0, 0.1684], ["Ni", "2a", 0, 0, 0], ["Ni", "4i", 0.0056, 0, 0.694], ["Ni", "4i", 0.1525, 0, 0.3791], ["Ni", "4i", 0.2482, 0, 0.8838], ["Ni", "4i", 0.3657, 0, 0.3982], ["Ni", "4i", 0.4774, 0, 0.9001], ["In", "4i", 0.0405, 0, 0.8781], ["In", "4i", 0.1024, 0, 0.4917], ["In", "4i", 0.1107, 0, 0.1903], ["In", "4i", 0.1278, 0, 0.6961], ["In", "4i", 0.2037, 0, 0.0024], ["In", "4i", 0.2543, 0, 0.2096], ["In", "4i", 0.2977, 0, 0.4969], ["In", "4i", 0.3857, 0, 0.9489], ["In", "4i", 0.4364, 0, 0.71], ["In", "4i", 0.4906, 0, 0.405]], "relaxed_in": "r²SCAN", "before_relaxation": {"source": "a measured one from the Crystallography Open Database", "space_group": "C2/m", "cell": {"a": 22.512, "b": 4.308, "c": 16.585, "beta": 124.62}, "sites": [["Y", "4i", 0.2709, 0, 0.6741], ["Y", "4i", 0.3809, 0, 0.1687], ["Ni", "2a", 0, 0, 0], ["Ni", "4i", 0.0061, 0, 0.6942], ["Ni", "4i", 0.1524, 0, 0.3788], ["Ni", "4i", 0.2464, 0, 0.883], ["Ni", "4i", 0.3638, 0, 0.3973], ["Ni", "4i", 0.4777, 0, 0.9003], ["In", "4i", 0.0408, 0, 0.877], ["In", "4i", 0.1017, 0, 0.4916], ["In", "4i", 0.1117, 0, 0.1916], ["In", "4i", 0.128, 0, 0.6955], ["In", "4i", 0.2031, 0, 0.0024], ["In", "4i", 0.2531, 0, 0.2086], ["In", "4i", 0.2978, 0, 0.4973], ["In", "4i", 0.3845, 0, 0.9484], ["In", "4i", 0.4364, 0, 0.7095], ["In", "4i", 0.4899, 0, 0.405]]}}, "values": {"formation_energy_eV_per_atom": -0.357, "energy_above_hull_meV_per_atom": 11, "cohesive_energy_eV_per_atom": 3.66, "band_gap_eV": 0.0, "states_at_fermi_level_per_eV_per_atom": 0.38, "unenhanced_sommerfeld_coefficient_mJ_per_K2_per_mol_of_atoms": 0.9, "density_g_per_cm3": 8.31, "volume_Å3_per_atom": 18.83, "magnetic_order": "none", "dimensions_of_bonding": 3, "is_polar": false, "nearest_neighbours_Å": {"Ni–Ni": 2.58, "Ni–In": 2.61, "Y–Ni": 3.11, "Y–In": 3.14}, "neighbours": {"Y1": "11 In at 3.14 to 3.72 Å and 4 Ni (2 at 3.18 and 2 at 3.38 Å)", "Y2": "4 Ni (2 at 3.11 and 2 at 3.33 Å) and 11 In at 3.14 to 3.68 Å", "Ni1": "4 Ni at 2.58 Å and 8 In (2 at 2.64, 2 at 2.68 and 4 at 3.08 Å)", "Ni2 and Ni3": "7 In at 2.61 to 2.76 Å, 1 Ni at 3.04 Å and 2 Y at 3.11 to 3.18 Å", "Ni4": "7 In at 2.63 to 2.72 Å and 2 Y at 3.33 Å", "Ni5": "8 In at 2.64 to 3.01 Å and 2 Y at 3.38 Å", "Ni6": "3 Ni (2 at 2.58 and 1 at 2.85 Å) and 7 In at 2.61 to 2.73 Å", "In1 and In3": "4 Ni at 2.64 to 2.73 Å, 6 In at 2.91 to 3.24 Å and 2 Y at 3.14 Å", "In2": "4 Ni (1 at 2.61, 2 at 2.64 and 1 at 2.67 Å), 5 In (2 at 2.99, 2 at 3.04 and 1 at 3.09 Å) and 1 Y at 3.25 Å", "In4 and In7": "4 Ni at 2.69 to 2.80 Å, 5 In at 3.04 to 3.10 Å and 3 Y at 3.18 to 3.45 Å", "In5": "3 Ni (2 at 2.65 and 1 at 2.66 Å), 6 In at 2.93 to 3.34 Å and 3 Y (2 at 3.18 and 1 at 3.33 Å)", "In6": "3 Ni (2 at 2.63 and 1 at 2.66 Å), 4 In (1 at 2.93, 1 at 3.06 and 2 at 3.07 Å) and 3 Y (2 at 3.14 and 1 at 3.30 Å)", "In8": "5 Ni (1 at 2.61, 2 at 2.64 and 2 at 3.08 Å), 8 In (4 at 3.19, 2 at 3.34 and 2 at 3.47 Å) and 2 Y at 3.68 and 3.72 Å", "In9": "5 Ni (1 at 2.72, 2 at 2.73 and 2 at 2.76 Å), 6 In at 3.10 to 3.24 Å and 2 Y at 3.38 and 3.41 Å", "In10": "4 Ni (2 at 2.74, 1 at 2.75 and 1 at 3.01 Å), 6 In at 2.92 to 3.14 Å and 1 Y at 3.22 Å"}, "lowest_mixture_of_other_formulas": [{"formula": "YNi4In6", "space_group": "I-42m", "share_of_atoms": 0.853, "formation_energy_eV_per_atom": -0.34, "structure_is_from": "Alexandria"}, {"formula": "YIn3", "space_group": "Pm-3m", "share_of_atoms": 0.131, "formation_energy_eV_per_atom": -0.528, "structure_is_from": "the Materials Project"}, {"formula": "YNiIn2", "space_group": "Cmcm", "share_of_atoms": 0.016, "formation_energy_eV_per_atom": -0.535, "structure_is_from": "the Materials Project"}], "energy_above_that_mixture_meV_per_atom": 11}, "measured": ["Measured at an unlisted temperature: a = 22.512 Å, b = 4.308 Å, c = 16.585 Å and β = 124.62° (Hlukhyy et al., Journal of Solid State Chemistry 177, 1359, 2004; COD 1535354). The relaxed volume is 0.4% smaller. In the measured cell, the relaxed fractional coordinates put every atom within 0.04 Å of its measured place.", "Measured: volume 18.91 Å³/atom (diffraction)."], "notes_on_the_results": {"notes": ["The relaxed crystal is itself among the listed phases, one from the Materials Project, and the Materials Project or the COD lists a sample in its space group.", "No lower state came from starting with parallel or opposed spins. The first, coarse run had moments, which died in the relaxation."]}, "run_times": {"relaxation_and_ground_state": ["The learned potential PET-OMat, first guess at the structure, which DFT may not use (35 atoms): 15 s on 4 vCPUs (AMD EPYC).", "r²SCAN single point, 10 runs: from 13 s (35 atoms, 60 k-points, light settings) to 2.1 min (70 atoms, 30 k-points, spin-polarised, light settings) on 16 vCPUs (AMD EPYC), summing to 7.4 min.", "r²SCAN relaxation, 2 runs (35 atoms, 81 k-points, spin-polarised, 5 steps): 73 to 86 s each on 16 vCPUs (AMD EPYC).", "r²SCAN single point with band energies (35 atoms, 81 k-points, bands at 114 k-points): 74 s on 16 vCPUs (AMD EPYC).", "Together these used 3.0 vCPU-hours."]}}